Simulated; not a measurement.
{"formula": "(H3O)AsF6", "space_group": "P-1", "property": "orbital make-up of the electronic states", "method": {"name": "r²SCAN+rVV10, with Löwdin's projections of the states", "program": "our DFT code", "known_error": "In our tests on 61 crystals, our DFT code and VASP agreed within 0.05 eV on a centre and 1 point on a share nine times in ten, but another choice of orbitals often changes a share by 10 to 60% of itself, and typically moves a centre by 0.1 eV, or by 0.3 for an early metal's d and 0.7 for a metal's p."}, "notes": ["Our DFT code projects the states on free atoms' orbitals, made orthogonal by Löwdin's method, and our own script averages over energy, so counts and shares are approximate.", "A shell's centre is the mean energy of the middle 80% of its filled states, over all its element's atoms, and its marks are the means around their 10% and 90% points. Its count includes its share of the bonds, so a formally empty shell has one too.", "What a shell has below the lowest energy that is counted, as in the 2s bands of N, O and F, is left out, so its count can be short.", "Energies are from the valence-band top, and states are counted down to −12 eV, or −17 for As 4s. A shell may have gaps between its marks, so its centre is a mean and needn't be a level. Weight in a distant band can pull a mark far out, and the centre too.", "The shares of the highest filled and the lowest empty state are means over any states that are degenerate with them. Those within 0.3 eV can differ, since a flatter band nearby can outweigh that state.", "The rest of the states lies in shells that aren't named, such as most elements' outer s, or in no orbital, as between the atoms.", "The remaining notes are on the crystal's structure and ground state.", "In a crystal of molecules, the gap in r²SCAN+rVV10 was typically 35 to 45% narrower than by G₀W₀ in our tests."], "caution": "The crystal's structure or ground state is in some doubt; see the notes after the results.", "values": {"filled_shells": {"H 1s": {"electrons_per_atom": 0.4, "centre_eV": -6.83, "lower_mark_eV": -7.4, "upper_mark_eV": -5.3}, "As 4s": {"electrons_per_atom": 0.6, "centre_eV": -8.51, "lower_mark_eV": -8.7, "upper_mark_eV": -7.8}, "As 4p": {"electrons_per_atom": 0.9, "centre_eV": -4.54, "lower_mark_eV": -5.0, "upper_mark_eV": -3.8}, "O 2p": {"electrons_per_atom": 4.9, "centre_eV": -4.59, "lower_mark_eV": -7.0, "upper_mark_eV": -1.0}, "F 2p": {"electrons_per_atom": 5.5, "centre_eV": -1.73, "lower_mark_eV": -4.9, "upper_mark_eV": -0.3}}, "shares_within_0.3_eV_of_the_valence_band_top_percent": {"F 2p": 99, "O 2p": 1}, "shares_within_0.3_eV_of_the_conduction_band_bottom_percent": {"As 4s": 43, "F 2p": 31, "H 1s": 13, "O 2p": 1, "As 4p": 1, "the rest": 12}, "shares_of_the_highest_filled_state_percent": {"F 2p": 100}, "shares_of_the_lowest_empty_state_percent": {"As 4s": 42, "F 2p": 29, "H 1s": 16, "O 2p": 1, "the rest": 14}}, "structure": {"cell": {"a": 4.703, "b": 6.322, "c": 7.305, "alpha": 88.12, "beta": 86.61, "gamma": 78.57}, "sites": [["H", "2i", 0.0688, 0.1345, 0.1751], ["H", "2i", 0.1206, 0.3673, 0.2396], ["H", "2i", 0.0823, 0.7657, 0.6303], ["As", "2i", 0.4786, 0.7608, 0.2575], ["O", "2i", 0.0179, 0.7322, 0.7578], ["F", "2i", 0.2446, 0.8984, 0.0941], ["F", "2i", 0.1823, 0.8217, 0.4191], ["F", "2i", 0.3051, 0.3704, 0.5746], ["F", "2i", 0.2439, 0.2997, 0.9075], ["F", "2i", 0.365, 0.5221, 0.2103], ["F", "2i", 0.4253, 0.9967, 0.6988]], "relaxed_in": "r²SCAN+rVV10", "starting_structure": "a calculated one from the Materials Project"}, "ground_state": {"method": "r²SCAN+rVV10", "program": "our DFT code", "energy_above_hull_meV_per_atom": 0, "magnetic_order": "none"}, "notes_on_the_results": {"notes": ["The remaining notes are on the crystal's structure and ground state.", "The crystal's relaxation moved far from the starting structure."]}, "run_times": {"this_property": ["Our DFT code, r²SCAN+rVV10 single point with density of states (22 atoms, 96 k-points, 864-point k-mesh for the density of states): 38 s on 16 vCPUs (AMD EPYC)."]}}